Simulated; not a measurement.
{"formula": "Rb2AgNbO4", "space_group": "I-4", "property": "effective masses", "method": {"name": "r²SCAN without spin–orbit coupling or phonons, as the bare bands' conductivity masses, averaged over each edge's carriers at 300 K", "program": "The DFT code and BoltzTraP2 26.3.1", "known_error": "We have no test on bands as narrow as its holes', whose masses depend strongly on the functional, and whose real carriers often hop as small polarons, while in our tests the electrons' masses of 12 semiconductors were 8% off HSE06's."}, "notes": ["A carrier's mass is the harmonic mean over directions.", "The distance to the next band is the least at one k-point, among the states within 0.1 eV of the edge.", "Coordinates of k are in the reciprocal axes of the conventional cell.", "The remaining notes are on the crystal's structure and ground state.", "r²SCAN puts Cu's and Ag's filled d levels too high, so such a compound's gap is typically 0.8 to 1.5 eV too narrow, and can close."], "structure": {"cell": {"a": 6.417, "c": 7.562}, "sites": [["Rb", "2a", 0, 0, 0], ["Rb", "2c", 0, 0.5, 0.25], ["Ag", "2b", 0, 0, 0.5], ["Nb", "2d", 0, 0.5, 0.75], ["O", "8g", 0.1402, 0.3075, 0.6104]], "relaxed_in": "r²SCAN", "starting_structure": "a calculated one from the Alexandria database"}, "values": {"electron_mass_mₑ": 0.71, "electron_masses_by_direction_mₑ": {"in the ab plane": 0.7, "along c": 0.74}, "electron_density_of_states_mass_mₑ": 0.71, "effective_density_of_conduction_states_at_300_K_per_cm3": 1.5e+19, "conduction_bottom_at": "Γ", "distance_to_the_next_conduction_band_eV": 1.74, "hole_mass_mₑ": 4.1, "hole_masses_by_direction_mₑ": {"in the ab plane": 5.7, "along c": 2.6}, "hole_density_of_states_mass_mₑ": 6.3, "effective_density_of_valence_states_at_300_K_per_cm3": 4e+20, "valence_top_at": "zone-boundary point k = (0, 0, 1)", "distance_to_the_next_valence_band_eV": 0.73}, "ground_state": {"method": "r²SCAN", "program": "dft", "energy_above_hull_meV_per_atom": 56, "magnetic_order": "none"}, "run_times": {"this_property": ["r²SCAN single point with band energies (8 atoms, 4×4×4 k-mesh, bands at 52 k-points): 16 s on 4 vCPUs (Intel Xeon).", "r²SCAN single point with band energies, 4 runs (8 atoms, 4×4×4 k-mesh): from 9 s (bands at 289 k-points) to 19 s (bands at 211 k-points) on 16 vCPUs (Intel Xeon), summing to 56 s.", "BoltzTraP2, band interpolation and Boltzmann transport (8 atoms, 2 bands, 512 irreducible k-points): 7 s on 4 vCPUs (Intel Xeon).", "Together these used 16 vCPU-minutes."]}}